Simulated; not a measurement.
{"formula": "AgGaTe2", "space_group": "I-42d", "property": "a first look at the phonon spectrum and its stability", "method": {"name": "harmonic phonons in a learned potential, starting from the crystal as relaxed in r²SCAN+rVV10", "program": "the learned potential PET-MAD", "settings": {"potential": "PET-MAD"}, "run_in": "PET-MAD", "by_quantity": ["standard entropy: PET-MAD, harmonic, on a structure that the potential relaxed and DFT didn't, at 298 K", "heat capacity: PET-MAD, harmonic, at constant volume, on a structure that the potential relaxed and DFT didn't, at 298 K", "highest phonon at Γ without LO–TO splitting: PET-MAD, harmonic, on a structure that the potential relaxed and DFT didn't"], "in_general": "The potential, and not DFT, relaxes the crystal. Force constants come from moving each atom in a supercell. A potential has no electric fields or spins, so the LO–TO splitting is missing. In PET-MAD, 14 of 217 non-magnetic crystals known at room temperature have imaginary modes, and nine in ten of the stable ones' entropies lie within 8% of measured ones (CRC Handbook; Robie and Hemingway, 1995). The potential gives the forces, and no DFT is run. Our own scripts relax the crystal, and find the force constants and frequencies at the calculated wavevectors. phonopy interpolates, and the scripts sum over its modes."}, "notes": ["Harmonic phonons in the learned potential PET-MAD, which learned r²SCAN, from moving each atom in a supercell at least 18 Å across. The potential itself relaxed the crystal, to 30.77 Å³ per atom, and every value here is for that structure, which DFT didn't relax. The potential has no electric fields, so a polar insulator's LO–TO splitting is missing, and the top of its spectrum may be too low.", "Dispersion: every mode's frequency in cm⁻¹ along three lines from Γ, in the reciprocal axes of the conventional cell, up to the wave that doubles the primitive cell. A point with * is interpolated."], "values": {"has_no_imaginary_phonon_by_a_learned_potential": true, "lowest_optical_phonon_at_Γ_(negative_if_imaginary)_by_a_learned_potential_in_cm⁻¹": 34, "highest_phonon_at_Γ_without_the_LO_shift_by_a_learned_potential_in_cm⁻¹": 194, "lowest_phonon_among_the_waves_that_double_the_cell_(negative_if_imaginary)_by_a_learned_potential_in_cm⁻¹": 31, "most_imaginary_phonon_(negative_or_0_if_there_is_none)_by_a_learned_potential_in_cm⁻¹": 0, "top_of_the_phonon_spectrum_by_a_learned_potential_in_cm⁻¹": 206, "mean_phonon_frequency_by_a_learned_potential_in_cm⁻¹": 113, "ratio_of_the_lowest_phonon_gap's_upper_edge_to_its_lower_(1_if_there_is_no_gap)_by_a_learned_potential": 1.29, "zero-point_energy_by_a_learned_potential_in_meV_per_atom": 21.1, "vibrational_entropy_at_298_K_by_a_learned_potential_in_J/(K·mol_of_atoms)": 44.6, "harmonic_heat_capacity_at_298_K_by_a_learned_potential_in_J/(K·mol_of_atoms)": 24.2}, "structure": {"cell": {"a": 6.327, "c": 12.05}, "sites": [["Ag", "4a", 0, 0, 0], ["Ga", "4b", 0, 0, 0.5], ["Te", "8d", 0.2684, 0.25, 0.125]], "relaxed_in": "r²SCAN+rVV10", "starting_structure": "a measured one from the Crystallography Open Database"}, "notes_on_the_results": {"notes": ["Stability: no mode is imaginary at the wavevectors that were calculated, and the interpolation finds none between them, though it can miss a weak instability to a uniform strain.", "At Γ the optical modes are at 34 (×2), 54, 56, 69 (×2), 116 (×2), 123, 127, 127, 131, 134, 136 (×2), 186 (×2), 188, 190 and 194 (×2) cm⁻¹. The whole spectrum's top is 206 cm⁻¹.", "On the zone's boundary, where a wave doubles the cell, the lowest mode at each point is 31 cm⁻¹ at q = (1/2, 0, 1/2), 31 cm⁻¹ at q = (1/2, 1/2, 0) and 32 cm⁻¹ at q = (0, 0, 1). The softest has 52% of its kinetic energy on Te, 34% on Ag and 14% on Ga. Here q is in the reciprocal axes of the conventional cell.", "Branches, with each element's share of their kinetic energy: 18 from 0 to 143 cm⁻¹ (56% Te, 33% Ag, 11% Ga); 6 from 184 to 206 cm⁻¹ (67% Ga, 32% Te). The gap between them is 41 cm⁻¹ wide, and the frequency of its upper edge is 1.29 times that of its lower edge.", "The mean frequency is 113 cm⁻¹. By element it is 82 for Ag, 153 for Ga and 109 for Te. At 298 K the root-mean-square displacement along one axis, averaged over all directions, is 0.161 Å for Ag, 0.122 Å for Ga and 0.122 Å for Te.", "The zero-point energy is 21.1 meV per atom, and the vibrational free energy, with it, is −58 meV per atom at 298 K, −228 at 600 K and −512 at 1000 K. At 298 K the entropy is 44.6 and the heat capacity at constant volume 24.2 J/(K·mol of atoms), which is 97% of 3R. These leave out anharmonicity, thermal expansion and any part of the electrons or spins.", "Along (ζ, 0, 0), ζ = 0: 0 (×3), 34 (×2), 54, 56, 69 (×2), 116 (×2), 123, 127, 127, 131, 134, 136 (×2), 186 (×2), 188, 190, 194 (×2); ζ = 1/4*: 22, 26, 36, 39, 41, 53, 58, 68, 69, 106, 110, 122, 123, 131, 132, 136, 137, 138, 186, 188, 188, 190, 197, 200; ζ = 1/2: 33, 35, 37, 44, 55, 56, 60, 67, 80, 96, 104, 113, 119, 128, 136, 137, 138, 141, 185, 186, 187, 196, 197, 206; ζ = 3/4*: 33, 38, 39, 45, 47, 50, 55, 59, 88, 90, 107, 115, 123, 129, 132, 137, 138, 141, 185, 186, 193, 195, 201, 205; ζ = 1: 32 (×2), 41 (×2), 45 (×2), 54 (×2), 84 (×2), 118 (×2), 129 (×2), 135 (×2), 135 (×2), 184 (×2), 196 (×2), 203 (×2).", "Along (ζ, ζ, 0), ζ = 0: as above; ζ = 1/8*: 12, 17, 32, 35, 37, 54, 57, 68, 70, 109, 112, 124, 125, 130, 131, 135, 136, 137, 186, 187, 189, 189, 195, 198; ζ = 1/4: 23, 31, 35, 37, 50, 56, 61, 65, 70, 102, 109, 121, 124, 130, 134, 137, 137, 138, 186, 187, 189, 191, 197, 205; ζ = 3/8*: 32, 34, 34, 36, 46, 47, 56, 66, 84, 102, 111, 116, 125, 130, 134, 135, 138, 140, 187, 187, 190, 195, 198, 203; ζ = 1/2: 31 (×2), 36 (×2), 40 (×2), 61 (×2), 97 (×2), 114 (×2), 129 (×2), 132 (×2), 141 (×2), 187 (×2), 195 (×2), 198 (×2).", "Along (0, 0, ζ), ζ = 0: as above; ζ = 1/4*: 13 (×2), 21, 34 (×2), 54, 54, 67 (×2), 116 (×2), 121, 124, 128, 133, 136 (×2), 136, 186 (×2), 192, 192, 196 (×2); ζ = 1/2: 24 (×2), 35 (×2), 39, 51, 55, 63 (×2), 113, 117 (×2), 125, 130, 134, 135 (×2), 137, 185 (×2), 193, 199, 199 (×2); ζ = 3/4*: 31 (×2), 38 (×2), 45, 47, 57 (×2), 66, 100, 118 (×2), 127, 131, 134, 135 (×2), 137, 185 (×2), 194, 200, 202 (×2); ζ = 1: 32 (×2), 41 (×2), 45 (×2), 54 (×2), 84 (×2), 118 (×2), 129 (×2), 135 (×2), 135 (×2), 184 (×2), 196 (×2), 203 (×2)."]}, "run_times": {"this_calculation": ["The learned potential PET-MAD, relaxation, and finite-displacement phonons in a supercell (256 atoms, 48 displacements): 49 s on 4 vCPUs (Intel Xeon).", "phonopy, phonon spectrum and thermal properties from given force constants (8 atoms): 2 s on 4 vCPUs (AMD EPYC).", "phonopy, phonon dispersion from given force constants (8 atoms): 1 s on 4 vCPUs (AMD EPYC).", "Together these used 3.5 vCPU-minutes."]}}